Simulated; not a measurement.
{"formula": "C12H8Ca2O6", "space_group": "P2_1/c", "property": "surface energy and band edges", "of": {"face": "(0 1 1)", "termination": "O (out of HO), with H at 0.10 Å, H (out of HO) at 0.38 Å and O at 0.54 Å beneath it as cut"}, "method": {"name": "r²SCAN+rVV10 on a slab, with HSE06 for the band edges that are marked so", "program": "dft", "known_error": "In our tests on ten faces, ionisation energies were on average 0.4 eV off in HSE06 and 0.8 in r²SCAN, and up to 1.1 and 1.7 too low (MgO), and seven faces' affinities 0.3 and 0.4 eV off on average, and up to 0.9 and 1.2; the surface energy is untested."}, "notes": ["The band edges are the crystal's own, and leave out the face's states in the gap.", "The cut isn't flat, but goes round some atoms.", "The cut breaks 10.0 Ca–O (2.32 to 2.90 Å) and 1.7 H–C (1.08 Å) bonds per nm², for the two new faces together.", "The slab is bare and stoichiometric. A learned potential (PET-OMat) chose its cut and starting positions, from which r²SCAN+rVV10 relaxed it, with its middle held. A reconstruction may have been missed.", "The remaining notes are on the crystal's structure and ground state.", "The gap in r²SCAN+rVV10 is typically 20 to 30% too narrow, by our tests."], "caution": "Some of these results are doubtful; see the notes after them.", "values": {"surface_energy_J_per_m2": 0.46, "ionisation_energy_eV": 5.73, "electron_affinity_eV": 2.92, "ionisation_energy_hse06_eV": 6.05, "electron_affinity_hse06_eV": 2.59, "gap_at_face_eV": 2.66, "filled_surface_states_above_valence_top_eV": 0.15, "tensile_surface_stress_averaged_over_directions_N_per_m": -0.1, "outer_atoms_move_out_from_slab_middle_A": {"O": -0.8}}, "structure": {"cell": {"a": 12.527, "b": 7.66, "c": 5.79, "beta": 95.12}, "sites": [["Ca", "4e", 0.0484, 0.1211, 0.2795], ["H", "4e", 0.1203, 0.725, 0.9843], ["H", "4e", 0.2465, 0.5963, 0.7153], ["H", "4e", 0.3733, 0.1429, 0.6287], ["H", "4e", 0.4294, 0.6559, 0.892], ["C", "4e", 0.1894, 0.0717, 0.8084], ["C", "4e", 0.2998, 0.0264, 0.9089], ["C", "4e", 0.3156, 0.5589, 0.6261], ["C", "4e", 0.3866, 0.0757, 0.7937], ["C", "4e", 0.4172, 0.5917, 0.7247], ["C", "4e", 0.4921, 0.0423, 0.8896], ["O", "4e", 0.0582, 0.6626, 0.9184], ["O", "4e", 0.1106, 0.027, 0.9192], ["O", "4e", 0.1784, 0.1581, 0.6227]], "relaxed_in": "r²SCAN+rVV10", "starting_structure": "a measured one from the Crystallography Open Database", "slab": {"atoms": 280, "thickness_A": 23.0, "surface_cell": {"a": 9.6, "b": 12.53, "gamma": 86.9}}}, "ground_state": {"method": "r²SCAN+rVV10", "program": "dft", "energy_above_hull_meV_per_atom": 125, "magnetic_order": "none"}, "notes_on_the_results": {"notes": ["Relaxing forms new H–C bonds of 1.08 Å in place of severed ones.", "It moves H atoms by up to 2.9 Å, so the values are of a face that has rearranged, and may no longer end as it was cut.", "Another cut of this face gives 0.41 J/m², as the mean of its two sides."]}, "run_times": {"this_property": ["The learned potential PET-OMat, first guess at the structure, which DFT may not use (56 atoms): 19 s on 4 vCPUs (AMD EPYC).", "The learned potential PET-OMat, screening and relaxations of candidate slabs, 5 runs: from 9 s (at most 128 atoms) to 16 min (at most 200 atoms, 7 faces) on 16 vCPUs, summing to 46 min.", "r²SCAN+rVV10 relaxation in a fixed cell, 8 runs (cell with vacuum): from 92 s (168 atoms, 6 k-points, 7 steps) to 4.7 min (280 atoms, 4 k-points, 12 steps) on 16 vCPUs (Intel Xeon), summing to 23 min.", "r²SCAN+rVV10 single point, 16 runs: from 8 s (56 atoms, 32 k-points) to 4.0 min (280 atoms, 6 k-points, cell with vacuum) on 16 vCPUs, summing to 19 min.", "r²SCAN+rVV10 single point with band energies, 6 runs: from 6 s (56 atoms, 18 k-points, bands at 1 k-point) to 13 min (280 atoms, 6 k-points, bands at 14 k-points, cell with vacuum) on 16 vCPUs, summing to 25 min.", "HSE06 single point with band energies (56 atoms, 16 k-points, bands at 3 k-points): 39 s on 32 vCPUs (Intel Xeon).", "HSE06 single point, 4 runs (cell with vacuum): from 40 s (112 atoms, 2 k-points) to 3.0 min (168 atoms, 2 k-points) on 16 vCPUs, summing to 7.6 min.", "Together these used 32 vCPU-hours.", "These runs were for 4 cuts of its faces together."]}}